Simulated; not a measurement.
{"formula": "Ca9CdO10", "space_group": "C2/m", "property": "point defect", "of": {"defect": "Dy on Ca's site", "site": ["Ca", "4h", 0, 0.301, 0.5]}, "method": {"name": "HSE06 supercell at one k-point, with the atoms held where r²SCAN left them after a search in PBEsol, and corrected for its size, with the 4f electrons of Dy held in the core, as many as Dy³⁺ has", "program": "VASP 6.6.1, with our DFT code for the band gap and the permittivities, and pydefect 0.10.1 for the correction", "known_error": "This sort of defect wasn't checked systematically, but donors' levels deeper than 0.1 eV were 0.3 eV from measured ones on average, and anion vacancies' 0.5 eV; any level at which the 4f shell of Dy gains or loses an electron is missing, and so is any charge that needs one."}, "notes": ["Charges from +1 to −1 were calculated, in a supercell of 60 atoms whose images lie 9.6 Å apart. There, at one mean-value k-point, away from Γ, VASP relaxed 13 defect structures with PBEsol, and then, with r²SCAN, the best at each charge that the defect held. A relaxation stops, often at its first step in the second functional, once it is predicted to gain under 4 meV more in the first or 8 meV in the second, and that gain is counted. One that runs out of steps may have up to 50 meV left. The size correction (after Kumagai and Oba) uses a static permittivity of 14.3. Of three sites it is on the one that is lowest at a charge of +1, by 0.01 and 0.03 eV in PBEsol. Its other charges were started only there, and on another site its levels may differ. Of the five sites that Ca has, only three were calculated.", "The 4f electrons of Dy are held in the core, so any band edge, level or trapping that they would bring is left out.", "This Dy has its usual valence at a charge of +1, so at −1 the last electrons may be trapped on the host's atoms beside it. Only the nearest neighbours are listed, so longer bonds may be left out.", "The remaining notes are on the crystal's structure and ground state.", "The gap in r²SCAN is typically 20 to 30% too narrow, by our tests."], "caution": "Some of these results are doubtful; see the notes after them.", "values": {"host_band_gap_eV": 5.09, "stable_charges": null, "transition_levels": [{"charges": "+1/-1", "above_valence_band_eV": null, "below_conduction_band_eV": null}]}, "structure": {"cell": {"a": 5.859, "b": 16.909, "c": 5.859, "beta": 109.48}, "sites": [["Ca", "2a", 0, 0, 0], ["Ca", "4g", 0, 0.2006, 0], ["Ca", "4g", 0, 0.4008, 0], ["Ca", "4h", 0, 0.0994, 0.5], ["Ca", "4h", 0, 0.301, 0.5], ["Cd", "2d", 0, 0.5, 0.5], ["O", "4i", 0.2477, 0, 0.7522], ["O", "8j", 0.2481, 0.1006, 0.248], ["O", "8j", 0.2501, 0.1998, 0.75]], "relaxed_in": "r²SCAN", "starting_structure": "a guess, made by putting other elements into another crystal's structure, and relaxing or resizing it with learned potentials"}, "ground_state": {"method": "r²SCAN", "program": "our DFT code", "energy_above_hull_meV_per_atom": 0, "magnetic_order": "none"}, "notes_on_the_results": {"notes": ["VASP then ran HSE06 on three of the defect's structures and on the perfect cell, with the atoms held. Those are the states that were stable in r²SCAN or might become so, and the hybrid hasn't tested any other charge. The valence-band top is the perfect cell's highest level, moved by r²SCAN's step from its k-point to the true top, and the gap of 5.1 eV is HSE06's by our DFT code.", "As the Fermi level rises through the gap, the defect's charge seems to go from +1 to −1. (+1/−1) isn't settled: at a charge of 0, the study in r²SCAN, with self-interaction taken out, traps its electron, and the hybrid binds it less than that study does, and by under 0.6 eV if at all, on a structure from that study. Whatever that state's energy, the charges +1 and −1 cross 4.85 eV above the valence-band top and 0.24 eV below the conduction-band bottom, so the donor level is at least that deep. The charge of −1 may not be stable at all, since the state at a charge of 0 may lie lower.", "Counting from the valence-band top, the study from r²SCAN's energies, in the same gap, has (+1/0) at 4.26 eV. That study's energy at a charge of 0 isn't plain r²SCAN's, whose self-interaction tends to spread a carrier. The trapped electron's energy is taken from its orbital, as calculated in the same structure without that carrier. Not all of that study's levels are settled.", "At a charge of +1, it has 6 O at 2.31 Å, where Ca had 6 O at 2.39 Å. At a charge of −1, it has 6 O at 2.25 to 2.37 Å, where Ca had 6 O at 2.39 Å.", "With self-interaction taken out, the study in r²SCAN traps an electron 0.83 eV from the conduction-band bottom, at a charge of 0. Methods can differ by half an eV or more on such a carrier, even on one structure.", "These further numbers aren't settled. A state at a charge of 0 isn't counted, since a carrier is bound less than in r²SCAN with its self-interaction taken out. If it is counted, then by HSE06's own states, at +1, 0 and −1, the metastable (+1/0) lies 0.18 eV below the conduction-band bottom.", "No starting structure put a second electron into the first one's distortion, so a state with two may lie lower than any here, which would deepen its level or add one.", "HSE06 often makes so wide a gap too narrow, by a few tenths of an eV or, in the widest, by over 2 eV, so levels may lie further from one edge or both than is given, and one just inside the true gap may be missed."]}, "run_times": {"this_property": ["Our DFT code, r²SCAN single point (20 atoms, 40 k-points): 22 s on 4 vCPUs (Intel Xeon).", "Our DFT code, HSE06 single point with band energies (20 atoms, 24 k-points, bands at 4 k-points): 3.2 min on 16 vCPUs (Intel Xeon).", "Our DFT code, r²SCAN single point with band energies (20 atoms, 75 k-points, bands at 4 k-points): 43 s on 4 vCPUs (Intel Xeon).", "Our DFT code, r²SCAN DFPT Γ-point phonons, permittivity and Born charges with their ground state (20 atoms, 40 k-points, further k-points of its own for the field's response): 29 s on 16 vCPUs (AMD EPYC).", "pydefect, finite-size charge corrections, 19 runs: 2 to 4 s each on 4 vCPUs (AMD EPYC), summing to 59 s.", "Its runs, timed or not, include those on the perfect crystal, and the semilocal search for the defect's structures."]}}